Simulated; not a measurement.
{"formula": "CaYGaO4", "space_group": "Pnma", "property": "lattice thermal conductivity", "of": {"temperature_K": 600}, "method": {"name": "the phonons' Boltzmann equation with three-phonon, four-phonon and isotope scattering, and wave-like tunnelling between branches, on forces from r²SCAN", "program": "The DFT code, phono3py 4.13 and FourPhonon 1.3, with our own scripts for the force constants", "known_error": "In our test of r²SCAN near 300 K on 44 crystals that are bonded in three dimensions, it lay typically 13% above single crystals' measured values and 50% above polycrystals', and one in ten was off by a factor of 2."}, "notes": ["The crystal is taken as perfectly ordered, and any mixing of its elements on one kind of site, as in a solid solution, would usually lower the conductivity, and greatly if their masses differ widely.", "The conductivity is a mean over directions, for the perfect lattice as it is at 0 K, whether or not that survives to this temperature.", "The force constants were fitted to the forces in 50 randomly displaced supercells, with Born charges found by perturbation theory with r²SCAN.", "The strongest bonds set the cubic forces' share, which says little of a loosely held atom.", "The carriers' medians are weighted by the heat that each mode carries, and that of the free path needn't be the product of the other two. These medians follow whichever modes still carry the heat, so more scattering can raise them.", "Branches are counted from the lowest at each wavevector.", "The phonons' mesh has 189 wavevectors, and a listed mode's share of the heat is that of all its equivalent wavevectors together. The modes nearest Γ also stand for the longer waves that the mesh misses, so their shares, and those of the lowest frequencies, depend on the mesh.", "Tunnelling between branches is in the conductivity, and is left out of the shares of the heat and of the medians.", "The grains' walls are taken to scatter every phonon. The values by axis within one grain have the bulk crystal's tunnelling.", "An element's sites are numbered in the order in which the structure lists them.", "Wavevectors q are in the reciprocal axes of the conventional cell.", "The remaining notes are on the crystal's structure and ground state.", "The gap in r²SCAN is typically 20 to 30% too narrow, by our tests."], "structure": {"cell": {"a": 11.355, "b": 6.56, "c": 5.284}, "sites": [["Ca", "4a", 0, 0, 0], ["Y", "4c", 0.2221, 0.25, 0.497], ["Ga", "4c", 0.4032, 0.25, 0.941], ["O", "4c", 0.0525, 0.25, 0.7068], ["O", "4c", 0.3994, 0.25, 0.2826], ["O", "8d", 0.1699, 0.5323, 0.2713]], "relaxed_in": "r²SCAN", "starting_structure": "a calculated one from the Materials Cloud three-dimensional crystals database, as copied in the data set Massive Atomic Diversity"}, "values": {"conductivity_W_per_m_K": 4.8, "conductivity_by_axis_W_per_m_K": {"a": 3.9, "b": 5.6, "c": 4.9}, "isotopically_pure_conductivity_W_per_m_K": 4.9, "conductivity_in_100_nm_grains_W_per_m_K": 3.5, "conductivity_by_axis_within_one_100_nm_grain_W_per_m_K": {"a": 2.9, "b": 4.2, "c": 3.5}, "frequency_below_which_heat_is_carried_in_100_nm_grains_cm-1": {"50%": 82, "90%": 194}, "percent_of_heat_by_the_lowest_three_branches_in_100_nm_grains": 57, "lattice_thermal_diffusivity_mm2_per_s": 1.7, "isochoric_heat_capacity_MJ_per_m3_K": 2.76, "heat_carriers": {"median_free_path_nm": 31, "median_speed_km_per_s": 3.4, "median_lifetime_ps": 7.6, "percent_of_heat_capacity_that_carries_half_the_heat": 0.69}, "frequency_below_which_heat_is_carried_cm-1": {"50%": 66, "90%": 162}, "percent_of_heat_by_frequency_cm-1": {"0 to 50": 31, "50 to 75": 26, "75 to 100": 19, "100 to 125": 8, "125 to 150": 4, "150 to 175": 3, "175 to 200": 2, "200 to 225": 1, "225 to 250": 1, "over 250": 5}, "percent_of_heat_by_branch": {"1": 25, "2": 25, "3": 17, "4": 4, "5": 7, "6": 2, "7 to 84": 20}, "modes_that_carry_the_most_heat": [{"branch": 3, "at": "q = (0, 0, 1/9)", "equivalent_wavevectors": 2, "frequency_cm-1": 51, "speed_km_per_s": 7.1, "lifetime_ps": 23, "percent_of_heat": 4.6}, {"branch": 1, "at": "q = (0, 1/7, 1/9)", "equivalent_wavevectors": 4, "frequency_cm-1": 38, "speed_km_per_s": 3.6, "lifetime_ps": 46, "percent_of_heat": 4.5}, {"branch": 3, "at": "q = (0, 1/7, 0)", "equivalent_wavevectors": 2, "frequency_cm-1": 48, "speed_km_per_s": 6.4, "lifetime_ps": 21, "percent_of_heat": 3.7}, {"branch": 2, "at": "q = (1/3, 0, 1/9)", "equivalent_wavevectors": 4, "frequency_cm-1": 43, "speed_km_per_s": 3.4, "lifetime_ps": 27, "percent_of_heat": 3.0}, {"branch": 2, "at": "q = (1/3, 1/7, 1/9)", "equivalent_wavevectors": 8, "frequency_cm-1": 52, "speed_km_per_s": 3.4, "lifetime_ps": 16, "percent_of_heat": 2.9}, {"branch": 2, "at": "q = (0, 1/7, 0)", "equivalent_wavevectors": 2, "frequency_cm-1": 27, "speed_km_per_s": 3.7, "lifetime_ps": 42, "percent_of_heat": 2.4}, {"branch": 3, "at": "q = (0, 1/7, 1/9)", "equivalent_wavevectors": 4, "frequency_cm-1": 68, "speed_km_per_s": 6.5, "lifetime_ps": 7.6, "percent_of_heat": 2.4}, {"branch": 1, "at": "q = (1/3, 1/7, 0)", "equivalent_wavevectors": 4, "frequency_cm-1": 42, "speed_km_per_s": 3.4, "lifetime_ps": 22, "percent_of_heat": 2.3}], "heat_capacity_weighted_anharmonic_linewidth_percent_of_frequency": 3.4, "cubic_forces_at_classical_thermal_displacements_percent_of_harmonic": 24, "four_phonon_percent_of_heat_carrying_phonons_scattering": 6, "tunnelling_percent_of_conductivity": 13}, "ground_state": {"method": "r²SCAN", "program": "dft", "energy_above_hull_meV_per_atom": 0, "magnetic_order": "none"}, "notes_on_the_results": {"notes": ["The conductivity would be 6% higher without four-phonon scattering, and unchanged in the relaxation-time approximation.", "Our own correction for the longest sound waves, which phono3py's mesh samples poorly, gives 14% of the conductivity.", "Tunnelling isn't calculated again for the mean values without four-phonon scattering, with one isotope of each element and in grains, but is held at 0.62 W/(m K).", "By the fitted force constants, the lowest optical mode at Γ is 82 cm⁻¹, moving the atoms mostly along b, with 42% of its kinetic energy on Ca, 22% on Ga, 19% on Y and 16% on O; and the lowest mode of the waves that double the cell, at q = (1/2, 0, 0), is 52 cm⁻¹, moving the atoms mostly along b, with 36% of its kinetic energy on Y, 27% on Ga, 22% on O (12% on O3) and 14% on Ca.", "A separate calculation of its harmonic spectrum, by frozen waves, found no imaginary mode at its own wavevectors."]}, "run_times": {"this_property": ["Drawing of randomly displaced supercells: 2 s on 4 vCPUs (AMD EPYC).", "r²SCAN single point, 50 runs: from 9 s (112 atoms, 2 k-points) to 48 s (140 atoms, 6 k-points) on 16 vCPUs (AMD EPYC), summing to 15 min.", "r²SCAN single point, 4 runs (84 atoms, 2 k-points): 18 to 35 s each on 4 vCPUs (AMD EPYC), summing to 93 s.", "r²SCAN DFPT permittivity and Born charges with their ground state (28 atoms, 24 k-points, further k-points of its own for the field's response): 29 s on 16 vCPUs (AMD EPYC).", "phono3py and FourPhonon, phonon Boltzmann transport with three-phonon scattering and randomly sampled four-phonon processes, after a fit of force constants to given forces (28 atoms, 189 three-phonon q-points): 6.7 min on 16 vCPUs (AMD EPYC).", "Together these used 6.1 vCPU-hours."]}}